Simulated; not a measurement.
{"formula": "Zn3Ga2Se6", "space_group": "R3", "property": "effective masses", "method": {"name": "r²SCAN without spin–orbit coupling or phonons, as the bare bands' conductivity masses, averaged over each edge's carriers at 300 K", "program": "The DFT code and BoltzTraP2 26.3.1", "known_error": "In our tests against HSE06 with spin–orbit coupling, r²SCAN's mean masses were 8% off for the electrons of 12 semiconductors and 13% off for the holes of nine, which were mostly too light."}, "notes": ["A carrier's mass is the harmonic mean over directions.", "The distance to the next band is the least at one k-point, among the states within 0.1 eV of the edge.", "The remaining notes are on the crystal's structure and ground state.", "The gap in r²SCAN is typically 20 to 30% too narrow, by our tests."], "values": {"electron_mass_mₑ": 0.19, "electron_masses_by_direction_mₑ": {"in the ab plane": 0.2, "along c": 0.17}, "electron_density_of_states_mass_mₑ": 0.18, "effective_density_of_conduction_states_at_300_K_per_cm3": 2e+18, "conduction_bottom_at": "Γ", "distance_to_the_next_conduction_band_eV": 0.91, "hole_mass_mₑ": 0.9, "hole_masses_by_direction_mₑ": {"in the ab plane": 2.9, "along c": 0.38}, "hole_density_of_states_mass_mₑ": 2.1, "effective_density_of_valence_states_at_300_K_per_cm3": 7.8e+19, "valence_top_at": "Γ", "distance_to_the_next_valence_band_eV": 0.03}, "structure": {"cell": {"a": 6.867, "c": 19.353}, "sites": [["Zn", "9b", 0.0062, 0.315, 0], ["Ga", "3a", 0, 0, 0.1646], ["Ga", "3a", 0, 0, 0.5009], ["Se", "3a", 0, 0, 0.2908], ["Se", "3a", 0, 0, 0.6273], ["Se", "3a", 0, 0, 0.9475], ["Se", "9b", 0.0045, 0.3365, 0.4604]], "relaxed_in": "r²SCAN", "starting_structure": "a calculated one, made by putting other elements into a structure from the Materials Project or the Crystallography Open Database and relaxing it with the learned potential PET-OMat"}, "ground_state": {"method": "r²SCAN", "program": "dft", "energy_above_hull_meV_per_atom": 23, "magnetic_order": "none"}, "run_times": {"this_property": ["r²SCAN single point with band energies, 2 runs (11 atoms, 50 k-points): 13 s (bands at 1 k-point) and 26 s (bands at 40 k-points) on 4 vCPUs (AMD EPYC).", "r²SCAN single point with band energies, 5 runs (11 atoms, 50 k-points): from 16 s (bands at 139 k-points) to 45 s (bands at 320 k-points) on 16 vCPUs (AMD EPYC), summing to 2.2 min.", "BoltzTraP2, band interpolation and Boltzmann transport (11 atoms, 4 bands, 518 irreducible k-points): 18 s on 4 vCPUs (Intel Xeon).", "Together these used 39 vCPU-minutes."]}}